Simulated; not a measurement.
{"formula": "Ni5InSe8", "space_group": "F-43m", "property": "plasma frequency and Fermi velocity", "method": {"name": "r²SCAN", "program": "The DFT code and BoltzTraP2 26.3.1", "known_error": "In our tests on 28 metals, its plasma frequencies missed the measured ones by 13% in the median and were mostly too high, most of all in the magnets Fe and FeSn, at 1.7 and 2.6 times the measured."}, "notes": ["BoltzTraP2 interpolated the bands from 84 irreducible k-points. The sums over the Fermi surface are at 300 K, without spin–orbit coupling. The plasma frequency is Drude's, unscreened. All electrons are taken to have one mean free path λ, which isn't calculated. Correlations that make electrons heavier are left out.", "These are the figures of the magnetic order that is given, and can change much with that order.", "The remaining notes are on the crystal's structure and ground state.", "Without a U, r²SCAN can turn an insulating sulfide or selenide with moments into a metal, as r²SCAN did GaV₄S₈ in our tests, though most such metals had no gap in HSE06 either.", "r²SCAN can give a metal moments that are too large, or that the real one lacks, and can choose the wrong order."], "values": {"plasma_frequency_eV": 2.33, "rms_fermi_velocity_1e5_m_per_s": 3.26, "resistivity_times_mean_free_path_1e-16_ohm_m2": 32.3, "spin_polarisation_of_current_percent": 100}, "structure": {"cell": {"a": 10.333}, "sites": [["Ni", "4a", 0, 0, 0], ["Ni", "16e", 0.6276, 0.6276, 0.6276], ["In", "4c", 0.25, 0.25, 0.25], ["Se", "16e", 0.3916, 0.3916, 0.3916], ["Se", "16e", 0.8664, 0.8664, 0.8664]], "relaxed_in": "r²SCAN", "starting_structure": "a calculated one from the Alexandria database"}, "ground_state": {"method": "r²SCAN", "program": "dft", "energy_above_hull_meV_per_atom": 58, "magnetic_order": "ferrimagnetic"}, "notes_on_the_results": {"notes": ["The mean plasma frequency is 2.33 eV for the majority spin and 0.03 eV for the minority spin, which add in squares. In these sums the two spins have 0.38 and 0.00 states per eV and atom. With one relaxation time, the current's spin polarisation is 100%, in favour of the majority spin."]}, "run_times": {"this_property": ["r²SCAN single point with band energies, 5 runs (14 atoms, 7×7×7 k-mesh, spin-polarised): from 26 s (bands at 35 k-points) to 4.0 min (bands at 320 k-points) on 16 vCPUs (Intel Xeon), summing to 7.9 min.", "BoltzTraP2, band interpolation and Boltzmann transport, 3 runs (14 atoms): from 7 s (16 bands, 20 irreducible k-points) to 7 s (17 bands, 84 irreducible k-points) on 4 vCPUs (AMD EPYC), summing to 21 s.", "Together these used 2.1 vCPU-hours."]}}